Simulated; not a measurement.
{"formula": "Hf3Pt2AuZn3", "space_group": "P-62m", "property": "Bader charges", "method": {"name": "r²SCAN, with Bader's analysis of the density", "program": "our DFT code", "known_error": "In our tests on over 100 crystals, our DFT code's and VASP's mean charges of an element differed by 0.01 e in the median, and by about 0.3 e at most, in perchlorates, where our DFT code's match a calculation with all the electrons."}, "notes": ["A Bader charge is not an oxidation state: in a salt it's usually smaller, and in an alloy it also counts how the atoms share the space.", "Our own script averages the atoms' charges, and gives any maximum of the density on a bond between two like atoms of a non-metal or metalloid to those atoms.", "Electrons between the atoms, as in an electride, count as an atom's unless the density has a maximum there.", "The values leave out spin–orbit coupling."], "values": {"mean_charges_e": {"Hf": 1.8, "Pt": -2.04, "Au": -1.4, "Zn": 0.02}, "mean_basin_volumes_Å3": {"Hf": 13.6, "Pt": 24.4, "Au": 22.9, "Zn": 14.2}}, "structure": {"cell": {"a": 7.234, "c": 3.425}, "sites": [["Hf", "3f", 0.4014, 0, 0], ["Pt", "2d", "1/3", "2/3", 0.5], ["Au", "1a", 0, 0, 0], ["Zn", "3g", 0.7272, 0, 0.5]], "relaxed_in": "r²SCAN", "starting_structure": "a calculated one from the Open Quantum Materials Database"}, "ground_state": {"method": "r²SCAN", "program": "our DFT code", "energy_above_hull_meV_per_atom": 0, "magnetic_order": "none"}, "run_times": {"this_property": ["Our DFT code, r²SCAN single point with Bader charges (9 atoms, 735 k-points): 52 s on 4 vCPUs (AMD EPYC)."]}}